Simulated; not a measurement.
{"material": "amorphous SiO₂/largely crystalline HfO₂ with an oxide layer of 75% Ga and 25% Nd", "family": "dipole layers between amorphous silica and largely crystalline hafnia", "design": {"dopant": "Ga", "codopant": "Nd", "share": 25}, "added_cations_1e14_per_cm2": {"Ga": 5.44, "Nd": 1.81}, "method": "Learned potentials made this structure. NEP89 quenched the two films, and PET-MAD relaxed them, and then, with every mass set to 25 u, melted the middle of the stack at 5000 K, held it at 3200 K for 4.5 ps, cooled it to 1400 K in 9 ps and then to 100 K, and relaxed it. r²SCAN in our DFT code at 500 eV (PAW, Γ point, dipole correction) then relaxed it for up to 12 steps, towards 0.12 eV/Å. Atoms tagged 0 stayed where the potentials put them, and those tagged 2 moved as one body. The undoped stacks' and crystalline oxides' values were calculated beforehand in our DFT code, with the same PAW files. A threshold shift is the vacuum step of a blank, which is the same stack with a layer of HfO₂, less this stack's. The learned potential is poor for open 4f shells, so it melted La in place of Nd, and only the DFT relaxation tells the two apart. There Nd is trivalent, with its 4f electrons held in the core, so their levels are left out of the gap.", "check_against_measurements": "This method missed its check: for six elements, differences between mean shifts were 0.32 V off, where 0.25 was allowed and predicting no change gives 0.44. That supports a large change's direction, and not its size. The other quantities are unchecked. No measured shift was compared for Ga. No measured shift was compared for Nd.", "limits": "There is no silicon channel, gate metal or fixed charge, and the layer was put at the interface by hand. The potentials have no explicit long-range electrostatics. PET-MAD's energies favour large dipoles more than r²SCAN's do, so it probably exaggerates differences between layers. The slab's free faces can set its gap. The melt's height is fixed by an assumed volume for each oxide, which the added thickness mostly repeats.", "note": "This is one small glass. Its step scatters from glass to glass by 0.6 to 1.2 V, depending on the layer, so only the mean of many is a prediction. A state's shares are as our DFT code divides it among the atoms, and another division would give other shares.", "caution": "Some of these results are doubtful; see the notes after them.", "zero_of_the_shifts": "The blank only adds HfO₂ to HfO₂, which should shift nothing, yet its vacuum step lies 0.26 ± 0.05 V from that of the stack with no layer, for an unknown cause. So the zero of these shifts is unsure by about that much, and those from the blank were mostly more negative than the measured ones. This layer's mean shift is negative from the blank and positive from the stack with no layer, so the calculation doesn't show which way it moves a threshold.", "threshold_shift_of_all_cells_V": {"mean": -0.177, "standard_error": 0.075, "cells": 128, "mean_from_the_stack_with_no_layer": 0.088}, "r2SCAN": {"vacuum_step_hafnia_less_silica_eV": -1.405, "slab_gap_eV": 3.789, "highest_filled_state_shares": {"O": 0.95, "Si": 0.02, "Hf": 0.02, "Nd": 0.01, "Ga": 0.0}, "lowest_empty_state_shares": {"O": 0.44, "Si": 0.0, "Hf": 0.49, "Nd": 0.0, "Ga": 0.07}, "threshold_shift_V": 0.234, "largest_force_left_eV_per_angstrom": 0.745, "dopants": {"Ga": {"effective_coordination_number": 4.06, "oxygen_bond_angstrom": 1.869, "share_of_its_oxygens_on_Si": 0.47, "share_of_its_oxygens_on_Hf": 0.58}, "Nd": {"effective_coordination_number": 5.21, "oxygen_bond_angstrom": 2.403, "share_of_its_oxygens_on_Si": 0.4, "share_of_its_oxygens_on_Hf": 0.6}}, "Si_O_Si_bridges": 41, "oxygens_on_one_Si": 14, "O_O_bonds": 0}, "structure_from_the_learned_potentials": {"cell_angstrom": [10.5, 10.5, 29.0], "elements": "O O O O O Si Si O O O O O O O Si O O Si O O O Si Si Si Si O O Si O O O Si O Si O O O O O O O Si O O O Si O Si O O Si Si O O Si O Si O O Si Si O O O Si O Si O O Si O Si Hf Hf Hf Hf Hf O O O O Hf O O Hf O Hf Hf Hf O O O O Hf O Hf O O O O O O O O O O O O O O O Hf Hf O Hf O Hf O O O Hf O Hf O O O O Hf O Hf O Hf Hf Hf O O O O O O O O O Hf Nd O Ga O O O O O Ga O Ga Ga Nd O O O Ga Ga O O", "tags": "11101111001111100001111010001011000001101101100001000001001011000110000121212121212221212211122211122221221121121221221211112211111121221221221111111111111111111111", "positions_angstrom": [[1.759, 8.021, 16.021], [2.13, 7.881, 10.778], [2.127, 4.393, 10.187], [6.349, 4.383, 5.913], [6.831, 8.981, 9.471], [1.387, 8.196, 12.217], [2.416, 7.053, 14.841], [7.792, 9.319, 12.065], [3.03, 7.819, 6.265], [0.044, 4.913, 8.644], [9.556, 8.332, 9.913], [7.921, 1.138, 10.861], [5.625, 7.96, 11.494], [9.773, 1.915, 12.429], [2.754, 1.321, 14.606], [4.617, 9.996, 6.434], [5.6, 1.878, 5.919], [1.66, 4.864, 8.7], [2.139, 3.711, 7.668], [2.381, 7.753, 13.387], [5.675, 0.19, 11.318], [6.502, 1.612, 11.416], [2.47, 8.979, 9.606], [7.954, 4.515, 6.177], [6.371, 6.556, 11.157], [3.749, 8.804, 8.614], [10.024, 2.492, 7.599], [2.183, 3.877, 6.047], [5.998, 2.728, 10.348], [4.959, 3.397, 7.993], [3.716, 3.647, 12.101], [9.466, 1.611, 10.865], [3.728, 3.622, 5.617], [8.817, 10.15, 6.314], [9.662, 0.844, 5.582], [1.021, 2.878, 5.451], [1.15, 9.013, 8.612], [6.414, 2.331, 12.868], [6.454, 6.42, 9.539], [2.187, 6.271, 8.105], [1.037, 9.811, 12.269], [2.856, 3.088, 10.873], [5.723, 0.973, 8.392], [7.921, 6.625, 11.792], [2.778, 10.323, 10.474], [6.803, 7.678, 8.464], [1.872, 5.429, 5.638], [10.202, 9.527, 9.096], [5.679, 7.827, 7.295], [3.605, 2.208, 9.751], [5.149, 3.364, 6.365], [10.038, 2.383, 5.971], [9.385, 9.998, 7.815], [8.171, 4.303, 7.793], [5.798, 0.552, 6.81], [1.738, 2.024, 11.456], [9.48, 3.697, 8.541], [8.848, 3.365, 5.431], [10.266, 0.418, 10.052], [4.233, 8.568, 7.1], [6.493, 9.307, 11.065], [9.415, 3.042, 10.022], [7.244, 10.468, 6.43], [8.555, 5.945, 5.661], [9.135, 7.288, 6.38], [10.497, 7.416, 12.469], [5.073, 2.277, 9.111], [8.223, 7.359, 7.739], [0.26, 7.228, 6.558], [1.817, 6.752, 6.593], [8.934, 8.699, 5.579], [2.141, 0.45, 11.836], [0.972, 1.311, 23.132], [5.273, 2.889, 16.32], [3.567, 3.061, 22.048], [7.711, 4.788, 19.085], [8.815, 6.561, 22.024], [1.373, 5.534, 18.292], [2.45, 4.81, 21.752], [3.563, 3.096, 19.96], [7.695, 4.812, 21.74], [2.684, 1.372, 19.076], [4.937, 3.065, 23.521], [7.38, 10.056, 23.558], [6.232, 1.31, 23.144], [8.065, 8.181, 17.808], [3.568, 6.563, 22.045], [4.556, 4.793, 19.39], [8.813, 10.061, 22.023], [2.124, 3.059, 23.569], [9.088, 6.338, 19.831], [0.288, 8.13, 17.993], [3.971, 6.773, 15.083], [6.232, 4.811, 23.141], [10.182, 3.061, 23.499], [0.976, 4.809, 23.134], [1.879, 0.354, 15.595], [9.105, 9.914, 19.828], [1.977, 2.692, 14.357], [4.977, 1.317, 21.562], [4.977, 8.311, 21.561], [7.381, 6.561, 23.555], [2.122, 6.562, 23.561], [3.685, 10.431, 19.933], [7.696, 8.31, 21.737], [10.224, 1.314, 21.543], [8.965, 3.185, 19.993], [7.208, 2.675, 16.021], [10.225, 8.315, 21.545], [4.518, 4.59, 17.369], [6.287, 6.184, 19.582], [6.233, 8.309, 23.139], [5.426, 6.16, 16.183], [7.38, 3.062, 23.557], [0.976, 8.312, 23.132], [3.772, 6.609, 19.915], [3.565, 10.064, 22.044], [4.936, 10.064, 23.516], [6.119, 9.83, 19.158], [2.121, 10.062, 23.565], [0.63, 9.735, 16.672], [9.794, 2.786, 15.268], [5.737, 1.344, 19.568], [5.081, 7.563, 17.517], [10.183, 6.562, 23.499], [4.936, 6.563, 23.521], [0.971, 2.633, 19.342], [5.315, 7.92, 19.4], [1.137, 0.289, 18.462], [8.642, 4.213, 16.023], [9.569, 6.196, 16.185], [0.247, 4.487, 19.443], [8.813, 3.062, 22.025], [9.775, 1.284, 19.189], [2.449, 1.314, 21.749], [10.224, 4.81, 21.547], [9.458, 0.524, 17.301], [2.451, 8.315, 21.751], [4.975, 4.816, 21.562], [9.433, 4.244, 17.936], [10.18, 10.067, 23.498], [7.696, 1.311, 21.746], [6.182, 3.478, 19.453], [7.59, 10.146, 17.658], [8.414, 1.029, 14.567], [7.586, 1.37, 18.803], [9.076, 8.108, 11.611], [9.536, 9.18, 15.468], [4.495, 1.678, 17.997], [7.055, 6.991, 15.026], [1.493, 5.737, 15.087], [4.215, 1.711, 15.222], [0.79, 6.528, 16.862], [7.098, 5.123, 17.191], [7.432, 5.975, 13.508], [8.562, 7.706, 16.013], [0.424, 3.847, 13.479], [3.072, 0.595, 13.154], [5.942, 5.421, 12.294], [8.557, 4.718, 14.03], [5.228, 3.792, 13.066], [9.47, 8.113, 19.237], [6.925, 10.419, 15.917], [5.37, 4.346, 14.821]]}, "structure_after_r2SCAN": {"cell_angstrom": [10.5, 10.5, 29.0], "elements": "O O O O O Si Si O O O O O O O Si O O Si O O O Si Si Si Si O O Si O O O Si O Si O O O O O O O Si O O O Si O Si O O Si Si O O Si O Si O O Si Si O O O Si O Si O O Si O Si Hf Hf Hf Hf Hf O O O O Hf O O Hf O Hf Hf Hf O O O O Hf O Hf O O O O O O O O O O O O O O O Hf Hf O Hf O Hf O O O Hf O Hf O O O O Hf O Hf O Hf Hf Hf O O O O O O O O O Hf Nd O Ga O O O O O Ga O Ga Ga Nd O O O Ga Ga O O", "tags": "11101111001111100001111010001011000001101101100001000001001011000110000121212121212221212211122211122221221121121221221211112211111121221221221111111111111111111111", "positions_angstrom": [[2.108, 7.616, 15.78], [2.097, 7.734, 10.646], [2.097, 4.28, 10.177], [6.349, 4.383, 5.913], [6.852, 8.924, 9.507], [1.356, 8.009, 12.085], [2.665, 6.735, 14.488], [7.838, 9.216, 12.086], [3.03, 7.819, 6.265], [0.044, 4.913, 8.644], [9.554, 8.339, 9.9], [7.936, 1.005, 10.627], [5.674, 7.801, 11.496], [9.799, 1.693, 12.321], [3.033, 1.104, 14.688], [4.617, 9.996, 6.434], [5.6, 1.878, 5.919], [1.66, 4.864, 8.7], [2.139, 3.711, 7.668], [2.453, 7.637, 13.173], [5.695, 0.049, 11.299], [6.556, 1.441, 11.293], [2.462, 8.92, 9.584], [7.954, 4.515, 6.177], [6.382, 6.414, 11.02], [3.749, 8.804, 8.614], [10.024, 2.492, 7.599], [2.183, 3.877, 6.047], [5.931, 2.623, 10.356], [4.959, 3.397, 7.993], [3.71, 3.487, 12.047], [9.458, 1.538, 10.761], [3.728, 3.622, 5.617], [8.817, 10.15, 6.314], [9.662, 0.844, 5.582], [1.021, 2.878, 5.451], [1.15, 9.013, 8.612], [6.584, 2.144, 12.729], [6.375, 6.366, 9.408], [2.187, 6.271, 8.105], [0.927, 9.617, 12.17], [2.842, 2.956, 10.815], [5.723, 0.973, 8.392], [7.968, 6.479, 11.537], [2.799, 10.198, 10.549], [6.803, 7.678, 8.464], [1.872, 5.429, 5.638], [10.202, 9.527, 9.096], [5.679, 7.827, 7.295], [3.538, 2.092, 9.655], [5.149, 3.364, 6.365], [10.038, 2.383, 5.971], [9.385, 9.998, 7.815], [8.171, 4.303, 7.793], [5.798, 0.552, 6.81], [1.788, 1.889, 11.534], [9.48, 3.697, 8.541], [8.848, 3.365, 5.431], [10.357, 0.43, 9.971], [4.233, 8.568, 7.1], [6.514, 9.165, 11.11], [9.407, 3.021, 10.016], [7.244, 10.468, 6.43], [8.555, 5.945, 5.661], [9.135, 7.288, 6.38], [10.505, 7.182, 12.35], [5.031, 2.248, 9.082], [8.223, 7.359, 7.739], [0.26, 7.228, 6.558], [1.817, 6.752, 6.593], [8.934, 8.699, 5.579], [2.08, 0.263, 11.885], [0.967, 0.836, 22.569], [5.624, 2.622, 16.015], [3.562, 2.586, 21.484], [7.746, 4.339, 18.61], [8.81, 6.086, 21.461], [1.535, 5.035, 17.838], [2.446, 4.335, 21.189], [3.545, 2.595, 19.349], [7.69, 4.337, 21.176], [2.718, 0.895, 18.209], [4.933, 2.59, 22.958], [7.375, 9.58, 22.994], [6.227, 0.834, 22.58], [8.245, 7.702, 17.281], [3.563, 6.088, 21.482], [4.524, 4.317, 18.841], [8.808, 9.586, 21.46], [2.119, 2.584, 23.006], [9.089, 5.909, 19.337], [0.426, 7.652, 17.581], [4.225, 6.377, 14.475], [6.227, 4.336, 22.578], [10.177, 2.586, 22.936], [0.972, 4.333, 22.571], [2.459, 0.241, 16.061], [9.078, 9.426, 19.3], [2.183, 2.435, 14.596], [4.972, 0.842, 20.999], [4.972, 7.836, 20.998], [7.376, 6.086, 22.992], [2.118, 6.086, 22.998], [3.727, 10.083, 19.258], [7.692, 7.835, 21.174], [10.219, 0.839, 20.98], [9.013, 2.712, 19.441], [7.497, 2.199, 15.599], [10.22, 7.84, 20.981], [4.596, 4.293, 16.872], [6.295, 5.738, 19.017], [6.229, 7.833, 22.576], [5.613, 5.847, 15.719], [7.375, 2.587, 22.994], [0.971, 7.837, 22.569], [3.772, 6.152, 19.37], [3.56, 9.589, 21.481], [4.931, 9.589, 22.953], [6.168, 9.339, 18.666], [2.117, 9.586, 23.002], [0.838, 9.24, 16.403], [10.042, 2.454, 15.021], [5.744, 0.861, 19.023], [5.13, 7.27, 16.974], [10.178, 6.087, 22.936], [4.931, 6.088, 22.958], [0.999, 2.14, 18.6], [5.316, 7.459, 18.868], [1.113, -0.298, 18.206], [8.786, 3.841, 15.558], [9.792, 5.791, 15.709], [0.341, 3.981, 18.909], [8.808, 2.587, 21.461], [9.822, 0.803, 18.675], [2.444, 0.838, 21.186], [10.22, 4.334, 20.983], [9.58, 0.013, 16.786], [2.446, 7.84, 21.188], [4.97, 4.341, 20.998], [9.492, 3.939, 17.478], [10.175, 9.592, 22.935], [7.691, 0.835, 21.183], [6.198, 3.028, 18.882], [7.646, 9.643, 17.197], [8.689, 0.618, 14.294], [7.63, 0.893, 18.263], [9.091, 7.975, 11.569], [9.939, 8.738, 14.987], [4.693, 1.294, 17.41], [7.308, 6.6, 14.62], [1.718, 5.421, 14.652], [4.605, 1.506, 14.788], [0.996, 6.071, 16.427], [7.139, 4.588, 16.698], [7.648, 5.532, 13.134], [8.834, 7.34, 15.507], [0.702, 3.463, 13.356], [2.9, 0.239, 13.277], [6.054, 5.154, 12.015], [8.867, 4.335, 13.562], [5.339, 3.538, 12.808], [9.546, 7.653, 18.773], [7.17, 9.816, 15.388], [5.735, 4.083, 14.491]]}, "notes_on_the_results": {"known_limit": "Where our DFT code holds a lanthanide's 4f shell in the core, it uses pslibrary's PAW files with an added f projector. That projector was set by agreement with VASP, so a repeat in VASP isn't wholly independent. "}, "run_times": ["melt and quench of 2 cells with the learned potential PET-MAD, 64 runs (164 atoms): 2,640 to 5,559 s each on 4 vCPUs (AMD EPYC, Intel Xeon).", "r²SCAN relaxation in our DFT code, 128 runs (164 atoms): 117 to 1,167 s each on 16 vCPUs (AMD EPYC, Intel Xeon).", "HSE06 single point in our DFT code, 4 runs (164 atoms): 481 to 775 s each on 16 vCPUs (AMD EPYC, Intel Xeon)."]}